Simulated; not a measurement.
{"formula": "C10H11CrNO2", "space_group": "P2_1/m", "property": "relaxed structure and formation energy", "method": {"name": "r²SCAN+rVV10", "program": "dft", "known_error": "On molecular and organic crystals with hydrogen in our tests, none with a Hubbard U, it put 14 formation energies 0.1 eV per atom below their measured enthalpies, and made volumes 5% too small, on average. Its competing phases and elements may have used any of our builds. Put on one zero, their energies agreed within 0.13 meV per atom in nine of ten, but about one magnetic run in fifty ended in another state."}, "notes": ["The hull is built from a list of measured and predicted phases of these elements, in the same method. Most of those were relaxed by a learned potential and then loosely by DFT, which in a few left the potential's cell as it was.", "In our tests the cohesive energies of 22 transition metals missed by 0.4 eV per atom on average, and a compound carries its elements' errors in proportion.", "The formation energy leaves out zero-point energy, which matters with so much hydrogen.", "The cohesive energy is relative to free atoms, and not to free molecules.", "An organic compound can lie far above the hull and still keep, since its bonds change only over high barriers.", "The groups are judged by their atoms' distances, and leave out bonds to metals.", "A label such as H1 counts that element's sites, in the structure's order.", "Our list of phases has no other structure of this formula, so none was compared.", "In a crystal of molecules, the gap in r²SCAN+rVV10 was typically 35 to 45% narrower than by G₀W₀ in our tests."], "values": {"formation_energy_eV_per_atom": -0.14, "energy_above_hull_meV_per_atom": 326, "cohesive_energy_eV_per_atom": 4.82, "band_gap_eV": 3.06, "gap_is_direct": true, "least_direct_gap_eV": 3.06, "density_g_per_cm3": 1.56, "volume_Å3_per_atom": 9.78, "magnetic_order": "none", "covalent_groups_of_non_metals_per_formula_unit": {"C3H6N": 1, "C5H5": 1, "CO": 2}, "dimensions_of_bonding": 0, "is_polar": false, "nearest_neighbours_Å": {"H–C": 1.08, "C–O": 1.17, "N–C": 1.29, "Cr–C": 1.73}, "neighbours": {"N": "3 C (1 at 1.29 and 2 at 1.46 Å)", "H1, H2, H3, H4, H5 and H6": "1 C at 1.08 to 1.09 Å", "Cr": "8 C (3 at 1.73 to 1.81 and 5 at 2.21 to 2.22 Å)", "C1": "1 N at 1.29 Å and 1 Cr at 1.73 Å (N–C–Cr 177°)", "C2, C3 and C4": "1 H at 1.08 Å, 2 C at 1.42 Å (C–C–C 108°) and 1 Cr at 2.21 to 2.22 Å", "C5": "3 H at 1.09 Å and 1 N at 1.46 Å", "C6": "1 O at 1.17 Å and 1 Cr at 1.81 Å (O–C–Cr 179°)", "O": "1 C at 1.17 Å"}, "lowest_mixture_of_other_formulas": [{"formula": "CH4", "space_group": "I-43m", "share_of_atoms": 0.35, "formation_energy_eV_per_atom": -0.258, "structure_is_from": "the Materials Project"}, {"formula": "C", "share_of_atoms": 0.33}, {"formula": "NH3", "space_group": "P2_13", "share_of_atoms": 0.16, "formation_energy_eV_per_atom": -0.365, "structure_is_from": "the Materials Project"}, {"formula": "CrO(OH)", "space_group": "Pmn2_1", "share_of_atoms": 0.16, "formation_energy_eV_per_atom": -1.982, "structure_is_from": "the Materials Project"}], "energy_above_that_mixture_meV_per_atom": 326}, "structure": {"cell": {"a": 5.677, "b": 10.385, "c": 8.344, "beta": 96.22}, "sites": [["N", "2e", 0.1816, 0.25, 0.4103], ["H", "2e", 0.5696, 0.25, 0.7843], ["H", "4f", 0.1583, 0.5402, 0.1462], ["H", "4f", 0.189, 0.0488, 0.423], ["H", "4f", 0.1729, 0.1294, 0.611], ["H", "4f", 0.2784, 0.1211, 0.9656], ["H", "4f", 0.4432, 0.1266, 0.5215], ["Cr", "2e", 0.874, 0.25, 0.0913], ["C", "2e", 0.0556, 0.25, 0.2719], ["C", "2e", 0.7551, 0.25, 0.8296], ["C", "4f", 0.129, 0.1817, 0.9264], ["C", "4f", 0.1018, 0.6393, 0.1324], ["C", "4f", 0.2506, 0.1309, 0.4969], ["C", "4f", 0.3164, 0.6316, 0.8302], ["O", "4f", 0.4375, 0.5561, 0.7761]], "relaxed_in": "r²SCAN+rVV10", "before_relaxation": {"source": "a measured one from the Crystallography Open Database", "space_group": "P2_1/m", "cell": {"a": 5.927, "b": 10.726, "c": 8.386, "beta": 97.17}, "sites": [["N", "2e", 0.1692, 0.25, 0.4041], ["H", "2e", 0.622, 0.25, 0.796], ["H", "4f", 0.157, 0.56, 0.152], ["H", "4f", 0.188, 0.063, 0.427], ["H", "4f", 0.194, 0.135, 0.593], ["H", "4f", 0.227, 0.138, 0.959], ["H", "4f", 0.401, 0.128, 0.513], ["Cr", "2e", 0.8663, 0.25, 0.0841], ["C", "2e", 0.0439, 0.25, 0.2657], ["C", "2e", 0.7541, 0.25, 0.8243], ["C", "4f", 0.1063, 0.1859, 0.9207], ["C", "4f", 0.1095, 0.6443, 0.1374], ["C", "4f", 0.2394, 0.1344, 0.4881], ["C", "4f", 0.3166, 0.6335, 0.8369], ["O", "4f", 0.4283, 0.5608, 0.7831]]}}, "measured": ["Measured at 223 K: a = 5.927 Å, b = 10.726 Å, c = 8.386 Å and β = 97.17° (Goh et al., Organometallics, 2002; COD 4076921). The relaxed volume is 7.5% smaller. In the measured cell, the relaxed fractional coordinates put every atom but H within 0.15 Å of its measured place, and every H within 0.36 Å. A measured place of H is often rough, above all where it was found with X-rays, which hardly see H and put it too near the atom that it is bonded to."], "notes_on_the_results": {"notes": ["DFT reaches this structure both by itself and after a learned potential has taken the relaxation's first steps. No distortion of lower symmetry was looked for, except any that an order of spins or orbitals brings, so the crystal may be unstable against one.", "Its volume ends 8% smaller than in the measured structure from which it began. The calculation leaves out thermal and zero-point expansion.", "The strongest bonds, judged by their lengths, form separate CrC₁₀O₂NH₁₁ groups, and the shortest contact between those is H–H at 2.40 Å. Between atoms other than H it is C–O at 3.13 Å.", "The formation energy is relative to N₂ molecules, H₂ molecules, antiferromagnetic bcc Cr, graphite and O₂ molecules.", "No moments survive from a start with parallel spins.", "The band gap is direct, at Γ. The valence bands are as high at a point near k = (0.19, 0, 0.02), to within 0.01 eV. Here k is in the reciprocal axes of the conventional cell."]}, "run_times": {"relaxation_and_ground_state": ["The learned potential PET-OMat, first guess at the structure, which DFT may not use (50 atoms): 44 s on 4 vCPUs (AMD EPYC).", "r²SCAN+rVV10 single point, 2 runs (50 atoms, spin-polarised): 15 s (24 k-points) and 16 s (20 k-points) on 16 vCPUs (AMD EPYC).", "r²SCAN+rVV10 relaxation, 5 runs (50 atoms): from 11 s (24 k-points, 2 steps) to 27 s (20 k-points, 13 steps) on 16 vCPUs (AMD EPYC), summing to 94 s.", "r²SCAN+rVV10 single point with band energies, 2 runs (50 atoms, 24 k-points): 12 s (bands at 15 k-points) and 15 s (bands at 75 k-points) on 16 vCPUs (AMD EPYC).", "Together these used 43 vCPU-minutes."]}}